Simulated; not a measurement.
{"property": "adsorption energy", "adsorbate": "N2O", "adsorbate_name": "nitrous oxide", "adsorbate_formula": "N2O", "surface": "bare Ir(111)", "series": ["Adsorption of oxidants on bare Ir(111), changing the oxidant", "Adsorption of N2O on the close-packed faces of bare metals, changing the metal"], "definition": "The energy of the slab with one adsorbate, less those of the relaxed clean slab and the free adsorbate, so that a negative one means binding. It has no zero-point, thermal or spin–orbit term.", "method": "Plane-wave PAW DFT, with a dipole correction and Gaussian smearing of 0.2 eV, extrapolated to none. r²SCAN+rVV10 relaxed the slabs at a cutoff of 570 eV with a shifted 2×2 mesh, and their energies are single points with a shifted 3×3 mesh. rev-vdW-DF2 and vdW-DF2 each relaxed the lowest structure and its references again, with no search of its own (so a looser form may be lower in it) and with the slab scaled to its own lattice, at 510 eV (570 for vdW-DF2). The free adsorbate is in a box, at Γ with 0.01 eV of smearing. The DFT code's cutoffs are the middle of a smooth edge, and its single points have its search for lower electronic states. The slab's runs have no spin.", "slab": "The slab was cut from the bulk crystal, with 4 atomic layers. The lowest 2 are held at the bulk's places. Its cell has 64 Ir, and one adsorbate on one side, which is 0.98 per nm².", "search": "The learned potential PET-MAD with D3 and another learned potential proposed poses from 208 starts and 24 further moves. DFT took a few steps in 12 trials, and went on to relax 6. The search was for the whole molecule, and didn't look for its reactions, whose products may lie much lower. Starts were put in contact, so a barrier may lie between the gas and a structure here.", "known_errors": "Against 16 measured energies of NH₃ and small organic molecules on Cu, Ag, Au and Pt, r²SCAN+rVV10 failed our check. It missed them by 0.22 eV on average (31% of their mean), always binding too strongly, and changes between like cases by 0.22 eV (42%). The other methods' errors in the energies were 11% in rev-vdW-DF2, 34% in vdW-DF2 and 55% in RPBE (4 cases). Against the RPA on its own structures, on Cu, Ru, Mo and TiN, r²SCAN+rVV10 bound molecules more strongly by 0.42 eV on average (44%, in 38 cases), and atoms and radicals by 0.45 eV (12%, in 17). rev-vdW-DF2 did so by 21% and 13%. In 70 random cases, two searches that were at least as thorough as this one differed by over 0.05 eV in five (by up to 1.2 eV, or about 50%), and in a sixth only one of them found a minimum with the molecule whole. So a lower structure is missed in a few per cent or more. In 25 cases, 1.3 to 2 times the area moved the energy by 0.02 eV on average (1%), and 0.19 at most. On ten metallic faces two more held layers moved CO's and O's energies by 0.06 eV on average (2%), and by 0.13 at most. ", "adsorption_energy_eV": {"vdW-DF2": null}, "why_null": {"vdW-DF2": "It didn't keep this form in that functional. It is split into N2 (bonded to the surface's Ir) and O (bonded to the surface's Ir). Within the adsorbate 1 N–O bond opened."}, "lower_product_from_another_start": {"about": "So in r²SCAN+rVV10 the whole adsorbate is at best metastable. The barrier to this wasn't calculated and may be high, and other products may lie lower.", "binding": "It is split into N2 (bonded to the surface's Ir) and O (bonded to the surface's Ir). Within the adsorbate 1 N–O bond opened.", "energy_from_the_same_zero_eV": {"r²SCAN+rVV10": -3.09, "rev-vdW-DF2": -2.77, "vdW-DF2": -2.74}}, "log10_of_the_desorption_rate_per_s": {"about": "Only an estimate, which takes the binding energy for the barrier. Its prefactor of 1e16 per second is assumed, and could be off by two or three powers of ten. Each 0.1 eV of error in the energy is about another, and r²SCAN+rVV10 mostly binds too strongly, so the true rate is probably higher, and may lie outside the range. A reaction may come first.", "150 °C": {"r²SCAN+rVV10": 9, "range_over_the_functionals": [9, 10]}, "300 °C": {"r²SCAN+rVV10": 11, "range_over_the_functionals": [11, 12]}}, "in_r²SCAN+rVV10": {"geometry": {"about": "A bond here is a distance within 0.4 Å of the sum of two covalent radii, or 0.3 Å with H.", "binding": "1 of its N is bonded to 1 Ir of the surface; its O is bonded to 1 Ir of the surface.", "bonds_to_the_surface": {"adsorbate N (which had bonds to 1 N) to surface Ir": {"ang": [1.98], "bond_index_ICOBI": [0.61]}, "adsorbate O (which had bonds to 1 N) to surface Ir": {"ang": [2.04], "bond_index_ICOBI": [0.44]}}, "height_of_its_lowest_N_over_the_outermost_Ir_ang": 2.05, "its_most_changed_bonds_free_and_adsorbed_ang": {"N–O": [[1.179, 1.337]], "N–N": [[1.126, 1.196]]}, "largest_move_in_the_slab_but_for_H_ang": {"Ir": 0.11}, "shortest_distance_to_its_periodic_images_ang": 8.6}, "parts_of_the_energy_eV": {"straining_the_slab": 0.14, "straining_the_adsorbate": 2.61, "joining_the_two_in_those_shapes": -3.35}, "rVV10's_term_within_the_whole_eV": -0.27, "bader_charges_e": {"net_on_the_adsorbate's_atoms": -0.66, "at_its_closest_bonds_before_and_after": {"adsorbate N (which had bonds to 1 N)": [0.19, -0.29], "adsorbate O (which had bonds to 1 N)": [-0.36, -0.55], "surface Ir": [-0.07, 0.2]}}, "dipole_of_the_free_adsorbate_debye": 0.12, "work_function_clean_and_covered_eV": [5.63, 5.96], "d_band_centre_of_the_clean_site_from_the_fermi_level_eV": {"Ir": -2.32}, "vibrations": {"about": "Harmonic and unscaled. The slab is fixed. Modes against the surface are rough, and those under 100 cm⁻¹ aren't listed.", "free_per_cm": [2343, 1338, 617, 616], "adsorbed_per_cm": [1589, 790, 635, 427, 403, 350, 175, 137, 101], "change_of_zero_point_energy_on_adsorption_eV": -0.02}, "other_relaxed_structures": [{"binding": "1 of its N is bonded to 1 Ir of the surface.", "closest_bonds": ["adsorbate N (which had bonds to 1 N) to surface Ir, 2.00 Å"], "energy_from_the_same_zero_eV": -0.46}, {"binding": "1 of its N is bonded to 1 Ir of the surface; 1 of its N is bonded to 2 Ir of the surface.", "closest_bonds": ["adsorbate N (which had bonds to 1 N and 1 O) to surface Ir, 1.99 Å", "adsorbate N (which had bonds to 1 N) to surface Ir, 2.06 Å"], "energy_from_the_same_zero_eV": -0.43}, {"binding": "No atom of it is within bonding distance of the surface, and it has no ordinary hydrogen bond.", "energy_from_the_same_zero_eV": -0.28}], "structure": {"about": "In Å, from the slab's nearest atom, with z along the outward normal.", "cell_ang": [[10.844, 0.0, 0.0], [-5.422, 9.391, 0.0], [0.0, 0.0, 24.0]], "adsorbate": ["N -0.19 -0.30 1.95", "N -0.72 -1.18 2.56", "O -1.34 -2.23 1.99"], "nearest_atoms_of_the_slab": ["Ir 0.00 0.00 0.00", "Ir -1.37 -2.35 -0.05", "Ir -2.76 0.03 -0.12", "Ir 1.40 -2.37 -0.11", "Ir -4.09 -2.35 -0.11", "Ir 0.01 -4.70 -0.11", "Ir -2.72 -4.70 -0.11", "Ir -1.36 2.37 -0.11", "Ir 2.72 0.01 -0.12", "Ir 1.35 2.36 -0.11"]}}, "as_the_other_functionals_relaxed_it": {"rev-vdW-DF2": {"lattice_longer_by_percent": 0.6, "bond_from_its_N_to_Ir_ang": 1.99}}, "orbital_levels_from_the_vacuum_eV": {"about": "An empty level within 1.2 eV of the vacuum is left out.", "r²SCAN+rVV10": {"free_adsorbate": {"highest_filled": -8.64, "lowest_empty": -1.22}}}, "runs_below": "They are those on the slab with its adsorbate, and any that ran out of memory. The references' had like inputs, and are left out with their warnings. The first steps were stopped after six on purpose, which the DFT code can call a failure.", "run_times": ["relaxations with a learned potential, and not DFT (67 atoms): 16 s on one shared H100.", "search for poses with the learned potential PET-MAD-S 1.6.0 and D3 (67 atoms): 553 s on 16 vCPUs (AMD EPYC).", "r²SCAN+rVV10 first steps from several poses in the DFT code, 4 runs (67 atoms): 245 to 862 s each on 8 vCPUs (AMD EPYC, Intel Xeon).", "r²SCAN+rVV10 relaxation, 5 runs (67 atoms): 62 to 204 s each on 8 vCPUs (AMD EPYC, Intel Xeon).", "r²SCAN+rVV10 forces at displaced structures, for vibrations, in the DFT code (67 atoms): 1,006 s on 8 vCPUs (AMD EPYC).", "r²SCAN+rVV10 single point, 5 runs (67 atoms): 295 to 955 s each on 8 vCPUs (AMD EPYC, Intel Xeon).", "rev-vdW-DF2 relaxation, 2 runs (67 atoms): 82 to 131 s each on 8 vCPUs (AMD EPYC, Intel Xeon).", "rev-vdW-DF2 single point, 2 runs (67 atoms): 77 to 172 s each on 8 vCPUs (AMD EPYC, Intel Xeon).", "vdW-DF2 relaxation, 2 runs (67 atoms): 206 to 457 s each on 8 vCPUs (AMD EPYC, Intel Xeon).", "vdW-DF2 single point, 2 runs (67 atoms): 115 to 182 s each on 8 vCPUs (AMD EPYC, Intel Xeon)."]}